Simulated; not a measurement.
{"formula": "ZrTa3Ru4", "space_group": "Pmmm", "property": "electric field gradients and quadrupole couplings", "method": {"name": "r²SCAN", "program": "dft", "known_error": "In our tests on 74 crystals, none a known magnet or with a U, 83 quadrupole couplings lay typically 10% from the measured ones, but small ones can be far off, and in four salts with nearly degenerate d orbitals Fe's Mössbauer splittings were mostly 1.6 to 3 times too large."}, "notes": ["The gradients are for atoms at rest. Vzz is the tensor's principal value of largest size. A coupling is the size of eQVzz/h, for the isotope's tabulated quadrupole moment Q (Stone, IAEA, INDC(NDS)-0833, 2021). A site's number counts its element's sites in the structure's order.", "Spin–orbit coupling is left out, which can move the gradients at and beside Ta. In our tests it moved some heavy elements' by next to nothing, and Bi's in Bi₂Se₃ by over half.", "The gradients are those of the magnetic state, whose order, uneven filling of the orbitals or slight distortion can give a site a gradient or an asymmetry that the structure's symmetry forbids. Where it makes a site's atoms differ, the largest is given. An NQR line leaves out the hyperfine field of that order, which would split it.", "The remaining notes are on the crystal's structure and ground state.", "The magnetic orders were compared without spin–orbit coupling, which is strong on Ru, and can change which is lowest."], "caution": "Some of these results are doubtful; see the notes after them.", "structure": {"cell": {"a": 3.115, "b": 4.541, "c": 9.13}, "sites": [["Zr", "1a", 0, 0, 0], ["Ta", "1c", 0, 0, 0.5], ["Ta", "2r", 0, 0.5, 0.2485], ["Ru", "1f", 0.5, 0.5, 0], ["Ru", "1h", 0.5, 0.5, 0.5], ["Ru", "2s", 0.5, 0, 0.2657]], "relaxed_in": "r²SCAN", "starting_structure": "a calculated one from the Alexandria database"}, "values": {"sites": {"Zr": {"Vzz_1e21_V_per_m2": -3.55, "asymmetry": 0.79, "isotope": "91Zr", "quadrupole_coupling_size_MHz": 15.1, "highest_NQR_line_MHz": 4.14}, "Ta1": {"Vzz_1e21_V_per_m2": 5.02, "asymmetry": 1.0, "isotope": "181Ta", "quadrupole_coupling_size_MHz": 385, "highest_NQR_line_MHz": 73.7}, "Ta2": {"Vzz_1e21_V_per_m2": -2.14, "asymmetry": 0.08, "isotope": "181Ta", "quadrupole_coupling_size_MHz": 164, "highest_NQR_line_MHz": 35.1}, "Ru1": {"Vzz_1e21_V_per_m2": 5.99, "asymmetry": 0.74, "Vzz_axis": "along b", "isotope": "101Ru", "quadrupole_coupling_size_MHz": 66.6, "highest_NQR_line_MHz": 18.4}, "Ru2": {"Vzz_1e21_V_per_m2": -1.55, "asymmetry": 0.64, "Vzz_axis": "along c", "isotope": "101Ru", "quadrupole_coupling_size_MHz": 17.3, "highest_NQR_line_MHz": 4.84}, "Ru3": {"Vzz_1e21_V_per_m2": 2.99, "asymmetry": 0.32, "Vzz_axis": "along c", "isotope": "101Ru", "quadrupole_coupling_size_MHz": 33.3, "highest_NQR_line_MHz": 9.79}}}, "ground_state": {"method": "r²SCAN", "program": "dft", "energy_above_hull_meV_per_atom": 76, "magnetic_order": "ferromagnetic", "kind_of_order_is_decided_in_this_method": false}, "notes_on_the_results": {"notes": ["At Ru2, a coarser mesh of k-points changes the gradient by 7%.", "By Löwdin's projections, Ru1's d orbitals hold 7.39 electrons, and dxy + dx²−y² − (dxz + dyz)/2 − dz² is −0.07, with z along the axis of Vzz; Ru2's d orbitals hold 7.33 electrons, and dxy + dx²−y² − (dxz + dyz)/2 − dz² is +0.01, with z along the axis of Vzz; Ru3's d orbitals hold 7.36 electrons, and dxy + dx²−y² − (dxz + dyz)/2 − dz² is −0.03, with z along the axis of Vzz. These counts move charge from anions to cations, so they compare only between sites with like neighbours, and to about 0.03 electron. A positive imbalance makes Vzz more positive, but uneven p orbitals, which aren't counted, often outweigh it.", "At Zr, Ta1 and Ta2, a coarser mesh of k-points may change the gradient by up to a quarter, or by 0.04 × 10²¹ V/m² where it is small.", "Where the asymmetry is near 1, Vzz's sign and axis say little.", "The remaining notes are on the crystal's structure and ground state.", "The magnetic order is undecided, since the lowest states are too close to rank with confidence. DFT often gives a metal weak moments that the real one lacks, so this one's may not be real."]}, "run_times": {"this_property": ["r²SCAN single point with electric field gradients, 2 runs (8 atoms, spin-polarised): 39 s (2,964 k-points) and 39 s (1,400 k-points) on 16 vCPUs (AMD EPYC).", "r²SCAN single point (8 atoms, 672 k-points, spin-polarised): 39 s on 16 vCPUs (AMD EPYC).", "Together these used 31 vCPU-minutes."]}}